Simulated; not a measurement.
{"material": "amorphous SiO₂/largely crystalline HfO₂ with an oxide layer of 75% Ca and 25% Zr", "family": "dipole layers between amorphous silica and largely crystalline hafnia", "design": {"dopant": "Ca", "codopant": "Zr", "share": 25}, "added_cations_1e14_per_cm2": {"Ca": 5.44, "Zr": 1.81}, "method": "Learned potentials made this structure. NEP89 quenched the two films, and PET-MAD relaxed them, and then, with every mass set to 25 u, melted the middle of the stack at 5000 K, held it at 3200 K for 4.5 ps, cooled it to 1400 K in 9 ps and then to 100 K, and relaxed it. r²SCAN at 500 eV (PAW, Γ point, dipole correction) then relaxed it for up to 12 steps, towards 0.12 eV/Å. Atoms tagged 0 stayed where the potentials put them, and those tagged 2 moved as one body. The undoped stacks' and crystalline oxides' values were calculated beforehand in the DFT code, with the same PAW files. A threshold shift is the vacuum step of a blank, which is the same stack with a layer of HfO₂, less this stack's.", "check_against_measurements": "This method missed its check: for six elements, differences between mean shifts were 0.32 V off, where 0.25 was allowed and predicting no change gives 0.44. That supports a large change's direction, and not its size. The other quantities are unchecked. No measured shift was compared for Ca. No measured shift was compared for Zr.", "limits": "There is no silicon channel, gate metal or fixed charge, and the layer was put at the interface by hand. The potentials have no explicit long-range electrostatics. PET-MAD's energies favour large dipoles more than r²SCAN's do, so it probably exaggerates differences between layers. The slab's free faces can set its gap. The melt's height is fixed by an assumed volume for each oxide, which the added thickness mostly repeats.", "note": "This is one small glass. Its step scatters from glass to glass by 0.6 to 1.2 V, depending on the layer, so only the mean of many is a prediction. A state's shares are as the DFT code divides it among the atoms, and another division would give other shares.", "zero_of_the_shifts": "The blank only adds HfO₂ to HfO₂, which should shift nothing, yet its vacuum step lies 0.26 ± 0.05 V from that of the stack with no layer, for an unknown cause. So the zero of these shifts is unsure by about that much, and those from the blank were mostly more negative than the measured ones.", "threshold_shift_of_all_cells_V": {"mean": -0.646, "standard_error": 0.07, "cells": 127, "mean_from_the_stack_with_no_layer": -0.382}, "r2SCAN": {"vacuum_step_hafnia_less_silica_eV": -0.417, "slab_gap_eV": 4.122, "highest_filled_state_shares": {"O": 0.95, "Si": 0.0, "Hf": 0.05, "Ca": 0.0, "Zr": 0.0}, "lowest_empty_state_shares": {"O": 0.37, "Si": 0.0, "Hf": 0.31, "Ca": 0.01, "Zr": 0.31}, "threshold_shift_V": -0.317, "largest_force_left_eV_per_angstrom": 0.074, "dopants": {"Ca": {"effective_coordination_number": 4.9, "oxygen_bond_angstrom": 2.336, "share_of_its_oxygens_on_Si": 0.46, "share_of_its_oxygens_on_Hf": 0.62}, "Zr": {"effective_coordination_number": 5.23, "oxygen_bond_angstrom": 2.098, "share_of_its_oxygens_on_Si": 0.17, "share_of_its_oxygens_on_Hf": 0.83}}, "Si_O_Si_bridges": 43, "oxygens_on_one_Si": 10, "O_O_bonds": 0}, "structure_from_the_learned_potentials": {"cell_angstrom": [10.5, 10.5, 29.0], "elements": "O O Si O O O O O O O Si O O O Si Si O O Si Si O O Si Si O O Si O Si Si O Si Si Si Si Si O Si Si O Si O Si O O O O O Si O O O O O O Si O O O O O O O Si O O Si O O O O O O Hf Hf Hf O O O Hf O O O O O Hf O O O Hf Hf Hf O O O Hf O O O O O Hf O O O O O O O Hf O O O O Hf O Hf O O Hf Hf O O O Hf O O O O O Hf O Hf Hf Hf Hf O Hf O O O Hf O Hf O Ca O Ca O Ca Ca O Ca Zr O O Zr Ca O O O O", "tags": "101000101101001011110110100000111000111111111010111100001000001000010111221122212111221111121222212112122121221211111212211122222221111211122221111111111111111111", "positions_angstrom": [[8.426, 8.913, 10.143], [10.096, 2.97, 6.253], [1.185, 9.7, 11.483], [10.276, 7.886, 8.376], [8.275, 9.634, 7.733], [0.673, 5.413, 7.494], [8.227, 4.638, 10.659], [6.567, 9.819, 5.588], [1.147, 6.288, 9.975], [9.106, 1.047, 15.188], [7.968, 6.648, 6.602], [6.63, 5.98, 13.363], [10.433, 0.871, 7.797], [6.603, 4.826, 8.594], [6.469, 7.148, 12.219], [10.237, 1.318, 6.242], [4.331, 3.102, 13.425], [1.124, 0.422, 12.487], [7.847, 1.606, 11.962], [2.26, 5.412, 10.826], [8.426, 7.992, 5.746], [3.651, 2.21, 11.24], [6.198, 5.789, 14.941], [3.906, 7.888, 8.152], [3.514, 6.414, 11.13], [9.047, 0.356, 5.618], [1.273, 0.52, 8.628], [5.052, 3.951, 6.772], [8.095, 9.594, 6.12], [8.754, 8.41, 8.684], [5.638, 3.989, 11.072], [3.834, 7.994, 11.156], [3.11, 2.71, 9.783], [2.573, 0.771, 6.088], [4.541, 2.48, 7.223], [5.128, 10.182, 6.253], [2.533, 8.802, 11.701], [9.038, 2.535, 14.64], [8.725, 9.099, 11.688], [7.812, 8.036, 12.482], [6.695, 4.934, 10.23], [5.124, 8.093, 12.177], [5.03, 2.778, 12.004], [2.752, 4.268, 9.797], [1.974, 4.847, 12.311], [2.347, 10.496, 7.524], [8.43, 2.581, 13.12], [4.578, 6.407, 8.003], [9.316, 3.458, 10.263], [0.013, 3.57, 11.295], [6.456, 6.451, 10.76], [8.435, 2.068, 10.523], [7.896, 7.128, 8.171], [5.435, 1.147, 6.935], [3.135, 2.264, 6.427], [9.962, 4.317, 7.215], [8.366, 0.073, 12.251], [4.354, 2.448, 8.829], [2.32, 7.533, 7.913], [6.473, 6.124, 6.245], [8.878, 5.3, 6.492], [1.109, 0.936, 5.408], [4.142, 8.491, 9.645], [0.96, 6.769, 8.388], [9.624, 3.639, 8.662], [4.681, 8.892, 7.138], [5.628, 5.337, 7.395], [1.821, 1.868, 9.342], [3.78, 10.468, 5.329], [10.317, 8.81, 11.967], [6.219, 1.659, 12.041], [1.017, 10.0, 9.874], [5.719, 5.811, 21.661], [6.973, 2.309, 23.242], [8.342, 4.116, 17.477], [3.314, 4.509, 18.453], [8.442, 5.813, 21.847], [5.719, 2.31, 21.66], [5.681, 0.56, 23.617], [2.933, 7.918, 18.795], [5.68, 7.566, 23.616], [8.927, 2.336, 18.043], [1.507, 9.351, 15.434], [9.874, 0.561, 20.041], [0.427, 4.062, 23.608], [9.558, 7.562, 22.135], [2.556, 2.014, 15.324], [10.319, 4.644, 17.316], [2.84, 4.386, 16.43], [1.049, 7.536, 15.96], [5.522, 2.259, 19.436], [6.976, 9.308, 23.242], [6.664, 7.783, 18.762], [3.194, 2.312, 21.856], [5.722, 9.307, 21.658], [9.556, 4.061, 22.134], [0.427, 0.561, 23.609], [1.73, 9.469, 18.79], [8.443, 9.311, 21.848], [7.209, 6.167, 16.158], [0.081, 3.2, 14.531], [4.306, 7.564, 22.146], [4.435, 0.584, 20.063], [8.123, 7.56, 23.665], [2.868, 4.062, 23.668], [9.796, 7.471, 20.105], [5.68, 4.064, 23.617], [2.128, 6.139, 19.207], [8.121, 4.062, 23.66], [1.718, 9.31, 23.242], [5.53, 4.387, 15.276], [0.426, 7.561, 23.609], [8.188, 3.543, 15.568], [5.586, 1.22, 15.846], [6.306, 5.828, 19.494], [6.889, 8.804, 16.369], [0.0, 2.324, 19.294], [0.47, 5.806, 21.652], [0.151, 7.341, 17.813], [1.72, 5.809, 23.241], [6.975, 5.812, 23.242], [9.658, 4.07, 20.002], [1.592, 3.673, 18.955], [6.697, 0.678, 18.945], [9.557, 0.562, 22.136], [3.191, 9.314, 21.856], [2.867, 0.562, 23.671], [3.192, 5.813, 21.855], [0.466, 2.31, 21.654], [8.123, 0.56, 23.663], [4.308, 0.562, 22.147], [4.46, 7.722, 20.093], [8.484, 7.688, 17.119], [10.35, 9.237, 19.355], [5.733, 9.524, 19.547], [4.308, 4.064, 22.145], [4.535, 4.129, 20.047], [4.487, 2.705, 15.628], [9.582, 7.951, 15.471], [0.468, 9.307, 21.654], [8.44, 2.311, 21.848], [1.72, 2.311, 23.24], [2.866, 7.562, 23.669], [0.093, 5.732, 19.243], [4.96, 6.877, 15.035], [10.35, 5.106, 13.051], [4.32, 2.706, 17.848], [3.263, 5.507, 14.185], [8.334, 5.946, 18.518], [1.876, 2.435, 12.912], [2.613, 0.156, 16.856], [6.786, 3.917, 18.874], [10.261, 9.928, 14.278], [5.321, 7.711, 16.852], [3.005, 7.498, 16.863], [0.985, 1.629, 17.577], [1.176, 3.207, 16.4], [7.586, 0.515, 16.816], [4.47, 9.259, 17.958], [8.979, 9.442, 17.968], [1.214, 6.154, 14.592], [4.891, 5.971, 18.081]]}, "structure_after_r2SCAN": {"cell_angstrom": [10.5, 10.5, 29.0], "elements": "O O Si O O O O O O O Si O O O Si Si O O Si Si O O Si Si O O Si O Si Si O Si Si Si Si Si O Si Si O Si O Si O O O O O Si O O O O O O Si O O O O O O O Si O O Si O O O O O O Hf Hf Hf O O O Hf O O O O O Hf O O O Hf Hf Hf O O O Hf O O O O O Hf O O O O O O O Hf O O O O Hf O Hf O O Hf Hf O O O Hf O O O O O Hf O Hf Hf Hf Hf O Hf O O O Hf O Hf O Ca O Ca O Ca Ca O Ca Zr O O Zr Ca O O O O", "tags": "101000101101001011110110100000111000111111111010111100001000001000010111221122212111221111121222212112122121221211111212211122222221111211122221111111111111111111", "positions_angstrom": [[8.43, 8.956, 10.124], [10.096, 2.97, 6.253], [1.148, 9.797, 11.486], [10.276, 7.886, 8.376], [8.275, 9.634, 7.733], [0.673, 5.413, 7.494], [8.244, 4.708, 10.64], [6.567, 9.819, 5.588], [1.121, 6.31, 9.978], [8.89, 1.532, 15.111], [7.968, 6.648, 6.602], [6.479, 6.092, 13.269], [10.433, 0.871, 7.797], [6.603, 4.826, 8.594], [6.42, 7.249, 12.126], [10.237, 1.318, 6.242], [4.407, 3.216, 13.355], [1.028, 0.593, 12.378], [7.741, 1.667, 11.849], [2.276, 5.48, 10.813], [8.426, 7.992, 5.746], [3.59, 2.283, 11.228], [5.981, 6.106, 14.827], [3.906, 7.888, 8.152], [3.491, 6.527, 11.112], [9.047, 0.356, 5.618], [1.273, 0.52, 8.628], [5.052, 3.951, 6.772], [8.095, 9.594, 6.12], [8.754, 8.41, 8.684], [5.644, 4.032, 11.02], [3.794, 8.114, 11.13], [3.09, 2.747, 9.757], [2.573, 0.771, 6.088], [4.541, 2.48, 7.223], [5.128, 10.182, 6.253], [2.514, 8.919, 11.725], [8.788, 2.972, 14.456], [8.706, 9.165, 11.67], [7.79, 8.081, 12.425], [6.7, 4.985, 10.217], [5.127, 8.25, 12.064], [5.004, 2.825, 11.933], [2.767, 4.322, 9.792], [1.933, 4.97, 12.296], [2.347, 10.496, 7.524], [8.219, 2.762, 12.937], [4.578, 6.407, 8.003], [9.293, 3.483, 10.248], [-0.001, 3.589, 11.263], [6.445, 6.519, 10.686], [8.381, 2.109, 10.428], [7.896, 7.128, 8.171], [5.435, 1.147, 6.935], [3.135, 2.264, 6.427], [9.962, 4.317, 7.215], [8.32, 0.156, 12.204], [4.354, 2.448, 8.829], [2.32, 7.533, 7.913], [6.473, 6.124, 6.245], [8.878, 5.3, 6.492], [1.109, 0.936, 5.408], [4.092, 8.571, 9.609], [0.96, 6.769, 8.388], [9.624, 3.639, 8.662], [4.681, 8.892, 7.138], [5.628, 5.337, 7.395], [1.81, 1.901, 9.297], [3.78, 10.468, 5.329], [10.291, 8.904, 11.964], [6.118, 1.627, 11.876], [1.017, 10.006, 9.86], [5.378, 6.416, 21.397], [6.633, 2.914, 22.978], [8.03, 4.724, 17.18], [3.007, 4.992, 18.163], [8.101, 6.418, 21.584], [5.379, 2.914, 21.396], [5.341, 1.165, 23.353], [2.64, 8.311, 18.455], [5.339, 8.171, 23.353], [8.559, 2.923, 17.795], [1.22, 9.828, 15.254], [9.536, 1.135, 19.786], [0.086, 4.666, 23.345], [9.217, 8.166, 21.872], [2.294, 2.433, 15.18], [10.014, 5.15, 17.064], [2.49, 4.871, 16.177], [0.751, 8.001, 15.668], [5.259, 2.823, 19.206], [6.635, 9.912, 22.978], [6.331, 8.335, 18.488], [2.853, 2.917, 21.593], [5.382, 9.911, 21.395], [9.216, 4.666, 21.87], [0.087, 1.165, 23.346], [1.491, 9.893, 18.579], [8.103, 9.915, 21.585], [7.007, 6.541, 16.012], [-0.181, 3.634, 14.339], [3.965, 8.169, 21.883], [4.098, 1.175, 19.783], [7.783, 8.164, 23.402], [2.528, 4.666, 23.405], [9.477, 8.099, 19.839], [5.34, 4.668, 23.354], [1.789, 6.571, 18.932], [7.78, 4.666, 23.397], [1.378, 9.915, 22.978], [5.188, 4.816, 15.29], [0.086, 8.166, 23.346], [7.897, 4.046, 15.257], [5.326, 1.569, 15.78], [5.956, 6.39, 19.25], [6.652, 9.279, 16.08], [-0.357, 2.878, 19.027], [0.129, 6.41, 21.389], [-0.121, 7.847, 17.534], [1.379, 6.414, 22.977], [6.635, 6.416, 22.978], [9.391, 4.648, 19.753], [1.343, 4.022, 18.554], [6.395, 1.202, 18.764], [9.216, 1.167, 21.872], [2.851, 9.918, 21.593], [2.527, 1.167, 23.408], [2.852, 6.418, 21.591], [0.126, 2.914, 21.391], [7.782, 1.165, 23.4], [3.967, 1.167, 21.884], [4.103, 8.301, 19.832], [8.231, 8.223, 16.895], [10.099, 9.842, 19.119], [5.34, 10.084, 19.289], [3.968, 4.668, 21.881], [4.234, 4.714, 19.786], [4.255, 3.04, 15.451], [9.29, 8.443, 15.218], [0.128, 9.911, 21.391], [8.099, 2.915, 21.584], [1.38, 2.916, 22.977], [2.525, 8.166, 23.406], [-0.28, 6.352, 19.021], [4.831, 7.288, 14.789], [10.244, 5.444, 12.788], [4.055, 3.218, 17.629], [3.006, 5.979, 14.177], [8.079, 6.518, 18.307], [1.681, 2.659, 12.816], [2.305, 0.618, 16.697], [6.477, 4.517, 18.607], [9.979, 10.42, 14.143], [5.068, 8.252, 16.566], [2.706, 7.904, 16.511], [0.571, 2.012, 17.346], [0.875, 3.635, 16.241], [7.355, 1.029, 16.677], [4.133, 9.742, 17.653], [8.731, 9.969, 17.718], [0.948, 6.696, 14.223], [4.531, 6.557, 17.843]]}, "run_times": ["melt and quench of 2 cells with the learned potential PET-MAD, 64 runs (162 atoms): 1,955 to 5,903 s each on 4 vCPUs (AMD EPYC, Intel Xeon).", "r²SCAN relaxation, 127 runs (162 atoms): 81 to 926 s each on 16 vCPUs (AMD EPYC, Intel Xeon).", "HSE06 single point, 4 runs (162 atoms): 489 to 983 s each on 16 vCPUs (AMD EPYC, Intel Xeon)."]}